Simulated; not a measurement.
{"formula": "La2Zn3AlGe4", "space_group": "P-4m2", "property": "Bader charges", "method": {"name": "r²SCAN, with Bader's analysis of the density", "program": "our DFT code", "known_error": "In our tests on over 100 crystals, our DFT code's and VASP's mean charges of an element differed by 0.01 e in the median, and by about 0.3 e at most, in perchlorates, where our DFT code's match a calculation with all the electrons."}, "notes": ["Sites are numbered by element in the order of the structure's list, and are given only where an element's atoms differ by 0.05 e or more.", "A Bader charge is not an oxidation state: in a salt it's usually smaller, and in an alloy it also counts how the atoms share the space.", "Our own script averages the atoms' charges, and gives any maximum of the density on a bond between two like atoms of a non-metal or metalloid to those atoms.", "Electrons between the atoms, as in an electride, count as an atom's unless the density has a maximum there."], "values": {"mean_charges_e": {"La": 1.52, "Zn": 0.04, "Al": 1.19, "Ge": -1.09}, "charges_of_unlike_sites_e": {"Ge1": -0.74, "Ge2": -0.74, "Ge3": -1.44}, "mean_basin_volumes_Å3": {"La": 23.1, "Zn": 15.7, "Al": 12.2, "Ge": 24.3}}, "structure": {"cell": {"a": 4.549, "c": 9.793}, "sites": [["La", "2g", 0, 0.5, 0.2624], ["Zn", "1a", 0, 0, 0], ["Zn", "2g", 0, 0.5, 0.6207], ["Al", "1b", 0.5, 0.5, 0], ["Ge", "1c", 0.5, 0.5, 0.5], ["Ge", "1d", 0, 0, 0.5], ["Ge", "2g", 0, 0.5, 0.8721]], "relaxed_in": "r²SCAN", "starting_structure": "a calculated one from the Alexandria database"}, "ground_state": {"method": "r²SCAN", "program": "our DFT code", "energy_above_hull_meV_per_atom": 80, "magnetic_order": "none"}, "run_times": {"this_property": ["Our DFT code, r²SCAN single point with Bader charges (10 atoms, 432 k-points): 71 s on 4 vCPUs (Intel Xeon)."]}}